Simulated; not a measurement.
{"formula": "HgTi2I6", "space_group": "C2/m", "property": "magnetic ordering temperature, exchange couplings and magnons", "method": {"name": "r²SCAN+U+rVV10 (U = 1.4 eV on Ti) fit to collinear orders' energies, with a classical Monte Carlo", "program": "The DFT code and UppASD 6.0.2", "known_error": "On oxides and fluorides with a U it was mostly too low, and came within a quarter of the measured ordering temperature for 7 of 9 in our first test but only 1 of 11 in a second, where it gave 0.1 to 2 times the measured one, and it was far too high for a ferromagnetic iodide."}, "notes": ["These values belong to the calculated collinear order, which may well not be the real one, and another order would have others.", "The couplings are from the energies of collinear orders, with the relaxed crystal held. 15 runs were made, in cells of up to 18 atoms. The k-meshes have 24 to 48 points.", "The Curie–Weiss temperature is much rougher than an ordering temperature, and can have the wrong sign where couplings compete.", "A coupling's neighbours are the number of such pairs that an atom of its first site has, on average.", "With the same couplings, quantum spins S would have mean-field and Curie–Weiss temperatures (S + 1)/S times as large as these classical ones.", "With a U the couplings and magnons may still be too strong. Classical spins order too low, which can hide that in the temperature.", "The values leave out spin–orbit coupling.", "The remaining notes are on the crystal's structure and ground state.", "In our tests on five chlorides and bromides, the gap in r²SCAN with a U was up to 1.5 eV too narrow.", "r²SCAN+U+rVV10 can choose the wrong magnetic order, or give one to a crystal that really has none.", "A U can give moments to a compound with one d electron that really has none, as it does the metal SrVO₃, and VO₂, whose ions really pair.", "With a U, an order of the d orbitals can distort a crystal far more than it really does."], "caution": "Some of these results are doubtful; see the notes after them.", "values": {"curie_temperature_K": 9.1, "mean_field_temperature_K": 32, "curie_weiss_temperature_K": 32, "model_keeps_the_order": true, "magnon_bandwidth_meV": 29, "mean_spins_with_what_they_induce_μB": {"Ti": 1.0}, "chief_couplings": [{"pair": "Ti–Ti", "distance_Å": 4.07, "neighbours": 1, "J_meV": 5.48}, {"pair": "Ti–Ti", "distance_Å": 4.15, "neighbours": 2, "J_meV": 0.81}, {"pair": "Ti–Ti", "distance_Å": 7.05, "neighbours": 2, "J_meV": 0.2}, {"pair": "Ti–Ti", "distance_Å": 7.18, "neighbours": 4, "J_meV": 0.18}]}, "structure": {"cell": {"a": 7.053, "b": 12.506, "c": 8.585, "beta": 91.93}, "sites": [["Hg", "2a", 0, 0, 0], ["Ti", "4h", 0, 0.3372, 0.5], ["I", "4i", 0.3618, 0, 0.6923], ["I", "8j", 0.1734, 0.1773, 0.3099]], "relaxed_in": "r²SCAN+U+rVV10 (U = 1.4 eV on Ti)", "starting_structure": "a calculated one from the Alexandria database"}, "ground_state": {"method": "r²SCAN+U+rVV10", "program": "dft", "energy_above_hull_meV_per_atom": 84, "magnetic_order": "ferromagnetic", "kind_of_order_is_decided_in_this_method": false}, "notes_on_the_results": {"notes": ["They are fitted to E = −Σ J e·e over pairs of unit vectors, so a positive J favours parallel spins. There are 6 couplings, out to 8.6 Å, which take in those of longer bonds. Of the couplings, 2 are too small to tell from none, and taken as none. The fit misses the energies by 0.05 meV per spin, where those energies span 7.1 meV per spin.", "All of one atom's couplings add up to: Ti +8.22 meV.", "In the model this order is stable against every small turn, so no spiral, canting or other order lies lower.", "In one direction its order has next to no stiffness, since its layers or chains are hardly coupled or since couplings cancel, and a lone layer or chain of such spins never quite orders. So the Monte Carlo's figure is only an estimate: the temperature at which the order spreads across the finite sample that was simulated, or across one of its layers. Whether and where the real crystal orders would depend on its anisotropy and on quantum fluctuations, which are left out.", "The magnons are from linear spin-wave theory without anisotropy, and some spins twist almost freely, at least in one direction, so no stiffness is given for the long waves.", "The remaining notes are on the crystal's structure and ground state.", "The crystal's relaxation began in space group P-31m with 9 atoms in the primitive cell, and didn't keep that symmetry.", "The crystal's strongest bonds, judged by their lengths, formed layers before its relaxation, and now form a three-dimensional network.", "The magnetic order is undecided, since the lowest states are too close to rank with confidence."]}, "run_times": {"this_property": ["r²SCAN+U+rVV10 single point, 2 runs (9 atoms, 48 k-points, spin-polarised): 24 to 56 s each on 4 vCPUs (Intel Xeon).", "r²SCAN+U+rVV10 single point, 13 runs (18 atoms, spin-polarised): from 12 s (24 k-points) to 84 s (30 k-points) on 16 vCPUs, summing to 6.4 min.", "UppASD, classical Heisenberg Monte Carlo temperature scan with the model's ground state and spin waves (2 spins and 9 couplings per cell, supercells of some thousands of spins): 30 s on 16 vCPUs (Intel Xeon).", "Together these used 1.9 vCPU-hours."]}}